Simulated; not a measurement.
{"formula": "AlOCl", "space_group": "Pmmn", "property": "relaxed structure and ground state", "method": {"name": "r²SCAN", "program": "dft", "in_general": "The crystal is relaxed with density functional theory in a plane-wave PAW code, using r²SCAN, a meta-GGA functional, with spin. DFT starts from a learned potential's guess (PET-MAD or PET-OMat) where that lies near the starting structure, and from the starting structure too where the guess goes far. A few collinear magnetic orders are tried wherever a moment survives, and the relaxation keeps the starting symmetry unless such an order lowers it. All this is at 0 K, for perfectly ordered crystals, without zero-point energy, spin–orbit coupling, a Hubbard U or long-range dispersion forces."}, "values": {"volume_Å3_per_atom": 15.36, "density_g_per_cm3": 2.83, "formation_energy_eV_per_atom": -2.63, "cohesive_energy_eV_per_atom": 5.21, "band_gap_eV": 6.62, "least_direct_gap_eV": 6.9, "magnetic_order": "none"}, "structure": {"origin_choice": 2, "cell": {"a": 3.148, "b": 3.62, "c": 8.085}, "sites": [["Al", "2a", 0.25, 0.25, 0.1016], ["O", "2b", 0.25, 0.75, 0.0475], ["Cl", "2b", 0.25, 0.75, 0.6912]], "relaxed_in": "r²SCAN", "starting_structure": "a calculated one from the Materials Project", "before_relaxation": {"space_group": "Pmmn", "origin_choice": 2, "cell": {"a": 3.141, "b": 3.619, "c": 7.926}, "sites": [["Al", "2a", 0.25, 0.25, 0.1036], ["O", "2b", 0.25, 0.75, 0.0486], ["Cl", "2b", 0.25, 0.75, 0.6856]]}}, "notes_on_the_results": {"notes": ["Relaxed AlOCl: space group Pmmn, 6 atoms in the primitive cell, 15.36 Å³ per atom, 2.83 g/cm³", "Neighbours: Al has 4 O (2 at 1.86 and 2 at 1.98 Å) and 2 Cl at 2.30 Å [AlO₄Cl₂ octahedron, angles 82 to 105°]. O has 4 Al (2 at 1.86 and 2 at 1.98 Å). Cl has 2 Al at 2.30 Å (86° apart). The shortest Al–Al distance is 2.91 Å.", "The strongest bonds, judged by their lengths, form layers, and the shortest contact between those is Cl–Cl at 3.91 Å.", "Formation energy: −2.630 eV per atom, from fcc Al (space group Fm-3m), O₂ molecules and Cl₂ molecules.", "Cohesive energy: 5.21 eV per atom, from free atoms. The elements' own are Al 3.59, O 2.84, Cl 1.30. The calculated values leave out spin–orbit coupling.", "Magnetism: no moments survive from a start with parallel spins.", "Band gap (r²SCAN): 6.62 eV, indirect, from a point near k = (0.44, 0, 0.5) to Γ. The least direct gap is 6.90 eV, at Γ. Here k is in the reciprocal axes of the conventional cell."]}, "run_times": {"this_calculation": ["r²SCAN single point (6 atoms, 100 k-points, spin-polarised): 9 s on 4 vCPUs (Intel Xeon).", "r²SCAN relaxation, 2 runs (6 atoms): 20 s (100 k-points, 9 steps) and 22 s (400 k-points, 2 steps) on 4 vCPUs (Intel Xeon).", "r²SCAN single point with band energies, 3 runs (6 atoms, 100 k-points): from 5 s (bands at 7 k-points) to 9 s (bands at 130 k-points) on 4 vCPUs (Intel Xeon), summing to 21 s.", "Together these used 4.8 vCPU-minutes."]}}